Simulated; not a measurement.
{"fragment": "Al(CH3CH(CH2)CH3)3", "formula": "AlC12H27", "covered_by": "Al*, 20 in the cell, or 12.2 a nm²", "abbreviations": {"CH3CH(CH2)CH3": "isobutyl, C4H9"}, "face": "NiAl(110)", "about": "Part of a network of reactions for the thermal atomic layer deposition of NiAl on itself. The slab was cut from the crystal at rev-vdW-DF2's lattice (a = 2.881 Å), and is 6.2 Å thick, with its lowest 50% of atoms held and Al and Ni outermost. In rev-vdW-DF2 it had the lowest surface energy of 8 endings of 5 low-index faces that aren't polar, each in its smallest cell, at chemical potentials midway between those of the film's equilibria with its two neighbouring solids. In rev-vdW-DF2's tests of this slab with Cl, CO and an adatom, a finer k-mesh than the energies' moved an energy of adsorption by up to 0.02 eV (1.2%), a wider cell (where the site was the same) by 0.01 eV (1.1%), and more held layers by 0.04 eV (2.9%), where the percentages are of those energies' mean size.", "method": "Plane-wave PAW DFT in our DFT code. rev-vdW-DF2 made the structures and vibrations, from starts that learned potentials proposed, and r²SCAN+rVV10, optB88-vdW and RPBE are single points on those structures. optB88-vdW is close kin to rev-vdW-DF2, so their agreement shows little. RPBE has no dispersion, so it binds large fragments too weakly, to the slab and to each other. A star marks what is adsorbed. Energies are electronic, with no zero-point energy unless they say so. PET-MAD ran with D3 dispersion. The slab is Al56Ni56, with its lowest 56 atoms held, in a cell of 1.64 nm² by 27.5 Å, with a dipole correction. Its k-mesh is 2×2 shifted for structures and 3×3 for energies, which are extrapolated from a Gaussian smearing of 0.2 eV. Each energy had a search for lower electronic states. rev-vdW-DF2's also tested for a magnet, and the other methods have spin only where it found one. In a bond or a structure the slab's atoms are marked (s) and the layer's (l), and z is from the slab's highest atom under the layer alone. Atoms count as bonded within 1.22 times the sum of their covalent radii plus 0.1 Å, and hollows of different stacking aren't told apart. Wavenumbers are with the slab held still, so by the reduced mass the stretch of a bond to one of its atoms is too low, by up to about half where that atom is much the lighter. The layer is held still too, so the stretch of a heavy atom's bond to one of its light atoms can be several times too low. The layer serves as the surface. Its atoms stay near their places in the lowest arrangement found in which all touch the slab, and none of the slab's moves by over about 1.8 Å. Each energy is taken against that layer alone. Whatever the equation names is added to the whole layer. Whether such a layer would form, or last at a process's temperature, isn't tested here.", "the_layer_alone_in_rev-vdW-DF2": {"copies_by_their_bonds": {"Al to 1 Al and 2 Ni": 10, "Al to 2 Al and 1 Ni": 6, "Al to 2 Al and 2 Ni": 4}, "contacts_of_bonding_length_between_copies": {"Al–Al": 47}}, "known_errors": ["Against 9 binding energies of H, O and small molecules on Ru, Rh and Ir, derived from measurements, the mean absolute error was 0.33 eV (29% of the mean size) in rev-vdW-DF2, 0.49 (43%) in r²SCAN+rVV10, 0.33 (29%) in optB88-vdW and 0.29 (25%) in RPBE. In rev-vdW-DF2, all of them were too strong. RPBE's error is mostly that of NH₃ and two alkanes, which it binds too weakly or not at all. In rev-vdW-DF2, 7 differences between them of over 0.2 eV (0.61 on average) were 25% off, and 100% had the right sign. So rev-vdW-DF2 missed our pass mark (0.2 eV and 25%, with differences under 50% off and 85% right in sign). Trends between faces are barely tested. No measured case had a halogen, a precursor or a large ligand, or was on Mo or a compound.", "In all 26 whole reactions that were checked against tabulated enthalpies (of metal halides, carbonyls and RuO₄), all four methods put the way from the gaseous precursor to the film too far uphill, by a mean 1.6 to 1.9 eV a molecule (47% to 57% of the mean size). Their spread doesn't show this error, and how it's shared among the steps is unknown.", "That check is of clean faces. Among spectators only two values were checked, water's binding among O on Ru and CO's barrier to burning among O on Rh (with 0.44 of a layer, against the measured 0.5), and the mean absolute error was 0.18 eV (20% of the mean size) in rev-vdW-DF2, 0.33 (37%) in r²SCAN+rVV10, 0.18 (21%) in optB88-vdW and 0.27 (30%) in RPBE. These are too few for a pass.", "A lower arrangement may exist. A fragment that is no step's reactant has seldom had such a start.", "Of 161 random states and tops on covered faces, a search twice as long from another seed found one lower by over 0.1 eV for 29 (18%), by 1.12 eV at most, and only a higher one for 25. It found one for 1 of the 2 that had none.", "In 14 random cases with no spin in the narrower cells, VASP's r²SCAN+rVV10 gave the saddles' heights over their two ends within 0.008 eV of this program's on average (1.0% of their mean size), and 0.04 eV at worst."], "search": "The learned potential PET-MAD relaxed 112 starts, and then 96 changes to the lowest. The starts brought the free molecule down onto the layer, and as that could bond its centre to the surface, 72 more were docked. Another learned potential relaxed the lowest again, with more starts. DFT relaxed 4 of the proposed structures.", "reaction": "Al(CH3CH(CH2)CH3)3(g) → Al(CH3CH(CH2)CH3)3*", "its_energy_eV": {"covered": {"rev-vdW-DF2": -1.15, "r²SCAN+rVV10": -1.26, "optB88-vdW": -1.28, "RPBE": 0.47, "range": "1.75 eV, 168% of their mean size (0.13 eV without RPBE)", "signs": "differ, but only by RPBE's"}, "clean": {"rev-vdW-DF2": -1.25, "r²SCAN+rVV10": -1.38, "optB88-vdW": -1.36, "RPBE": 0.62}}, "rise_from_the_clean_face_eV": {"rev-vdW-DF2": 0.1, "r²SCAN+rVV10": 0.12, "optB88-vdW": 0.08, "RPBE": -0.16, "range": "0.28 eV, 243% of their mean size (0.04 eV without RPBE)", "signs": "differ, but only by RPBE's"}, "in_rev-vdW-DF2": {"bonded": "Al to 2 Al; C to 1 Al", "bonded_on_the_clean_face": "Al to 2 Al and 2 Ni; C to 1 Al", "bonds_to_the_slab_Å": {"Al1–Al(l)": [2.71, 2.87], "C28–Al(l)": [2.21]}, "own_bonds_Å": {"Al1–C2": 2.01, "C2–C5": 1.54, "C5–C7": 1.53, "C5–C11": 1.53, "Al1–C15": 2.0, "C15–C18": 1.54, "C18–C20": 1.53, "C18–C24": 1.53, "Al1–C28": 2.27, "C28–C31": 1.55, "C31–C33": 1.52, "C31–C37": 1.53}, "bader_charge_e": -0.42, "bader_charges_e": {"Al1": 1.93, "C2": -0.66, "C5": 0.09, "C7": 0.02, "C11": 0.02, "C15": -0.66, "C18": 0.09, "C20": 0.01, "C24": 0.03, "C28": -0.87, "C31": 0.08, "C33": 0.01, "C37": 0.02}, "work_function_eV": {"the_layer_alone": 4.48, "with_it": 4.2}, "wavenumbers_cm-1": "31 37 42 55 62 67 69 77 84 96 106 117 126 133 147 174 212 223 238 241 242 249 273 276 291 332 335 367 371 392 393 405 411 488 573 586 631 646 662 799 803 811 895 899 900 917 925 926 938 942 944 991 997 1006 1042 1054 1055 1142 1143 1144 1151 1160 1168 1186 1189 1201 1286 1292 1300 1304 1309 1313 1336 1343 1345 1347 1361 1362 1368 1375 1381 1421 1423 1431 1432 1434 1439 1441 1444 1446 1449 1449 1454 2767 2856 2876 2888 2899 2907 2908 2913 2915 2916 2920 2922 2923 2928 2938 2966 2978 2980 2983 2986 2987 2990 2994 2995 2996 2998 3002", "structure_Å": "Al1 0.00 0.00 4.30; C2 -1.72 -0.57 5.16; H3 -2.52 -0.03 4.62; H4 -1.90 -1.64 4.90; C5 -1.98 -0.38 6.67; H6 -1.85 0.69 6.92; C7 -3.42 -0.77 7.01; H8 -3.61 -1.83 6.78; H9 -3.64 -0.61 8.08; H10 -4.14 -0.17 6.42; C11 -1.00 -1.19 7.52; H12 0.04 -0.85 7.39; H13 -1.05 -2.26 7.26; H14 -1.24 -1.10 8.59; C15 1.27 1.26 5.20; H16 2.11 0.69 5.64; H17 1.73 1.90 4.42; C18 0.67 2.17 6.29; H19 0.27 1.54 7.10; C20 -0.48 3.03 5.75; H21 -0.92 3.65 6.55; H22 -1.29 2.42 5.32; H23 -0.13 3.71 4.96; C24 1.75 3.07 6.89; H25 2.17 3.74 6.12; H26 2.57 2.48 7.31; H27 1.34 3.71 7.70; C28 0.97 -2.01 3.90; H29 1.50 -2.65 3.14; H30 0.02 -2.56 4.05; C31 1.83 -2.15 5.18; H32 1.44 -1.48 5.96; C33 3.29 -1.80 4.94; H34 3.41 -0.77 4.57; H35 3.88 -1.89 5.87; H36 3.74 -2.47 4.20; C37 1.70 -3.59 5.72; H38 2.09 -4.31 4.98; H39 2.28 -3.71 6.65; H40 0.66 -3.84 5.93; Al(l) 0.80 -1.02 1.93; Al(l) -0.75 1.48 1.96"}, "doubts": ["Some of these results are doubtful; see the notes after them."], "notes_on_the_results": {"doubts": ["In rev-vdW-DF2 3 of 5 starts of Al(CH3CH(CH2)CH3)3* on the clean face didn't stay as they were. The lowest of those became Al(CH3CH(CH2)CH3)2* + CH3CH(CH2)CH3*, 0.05 eV below the given state, which may be short-lived."]}, "run_times": ["a search for a fragment's layers with the learned potential PET-MAD (146 atoms): 3,855 s on 16 vCPUs (AMD EPYC).", "anneals by molecular dynamics, and relaxations with a learned potential, and not DFT (132 atoms): 59 s on one shared H100.", "relaxations with a learned potential, and not DFT, 2 runs (132 to 172 atoms): 1 to 41 s each on one shared H100.", "rev-vdW-DF2 relaxation of a slab in our DFT code, 8 runs (132 to 172 atoms): 71 to 602 s each on 16 vCPUs (AMD EPYC, Intel Xeon).", "rev-vdW-DF2 single point on a slab in our DFT code, with a search for lower electronic states, 5 runs (132 to 172 atoms): 49 to 938 s each on 16 vCPUs (AMD EPYC).", "a search for a fragment's poses with the learned potential PET-MAD (172 atoms): 3,760 s on 16 vCPUs (Intel Xeon).", "r²SCAN+rVV10 single point on a slab in our DFT code, with a search for lower electronic states, 2 runs (132 to 172 atoms): 661 to 943 s each on 16 vCPUs (Intel Xeon).", "optB88-vdW single point on a slab in our DFT code, with a search for lower electronic states, 2 runs (132 to 172 atoms): 141 to 239 s each on 16 vCPUs (Intel Xeon).", "RPBE single point on a slab in our DFT code, with a search for lower electronic states, 2 runs (132 to 172 atoms): 73 to 125 s each on 16 vCPUs (AMD EPYC, Intel Xeon).", "rev-vdW-DF2 force constants of an adsorbate by finite differences in our DFT code, 7 runs (172 atoms): 1,124 to 4,145 s each on 16 vCPUs (AMD EPYC, Intel Xeon)."]}